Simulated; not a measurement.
{"formula": "BaSr3Sn2", "space_group": "Pmc2_1", "property": "phonon spectrum", "method": {"name": "harmonic phonons by finite displacements in r²SCAN", "program": "The DFT code for the forces and phonopy 4.13 for the interpolation, with our own scripts for the force constants and sums", "known_error": "In our tests of r²SCAN on insulators without moments, the highest optical frequency at Γ, without any longitudinal shift, was typically 1.3% from the measured one (91 crystals) and the entropy at 298 K 1.2% (62), with nine in ten within about 6 and 4%, but one soft polar mode was 30% too low."}, "notes": ["The force constants are from frozen waves at 8 distinct wavevectors, on a superlattice that is at least 10 Å across.", "The LO–TO splitting is from Born charges and ε∞ found by perturbation theory with r²SCAN.", "The optical frequencies at Γ are without the shift of the longitudinal modes.", "The sums over the modes are given whether or not the crystal survives to each temperature, and leave out anharmonicity and thermal expansion.", "An instability between the calculated wavevectors could be missed, as could a weak one to a uniform strain.", "The Debye temperature is that of a Debye spectrum with the same mean frequency, and can lie far from the usual one, which rests on the sound waves.", "The dispersion's lines are in the reciprocal axes of the conventional cell, and run from Γ up to the wave that doubles the primitive cell. A point with * is interpolated, which is least sure for the lowest branches, and can make a real mode imaginary. At ζ = 0 the longitudinal modes have their shift for that direction.", "Wavevectors q are in the reciprocal axes of the conventional cell.", "The values leave out spin–orbit coupling."], "caution": "The crystal's structure or ground state is in some doubt; see the notes after the results.", "values": {"has_imaginary_modes": false, "highest_frequency_cm-1": 144, "optical_frequencies_at_gamma_cm-1": [47, 51, 51, 55, 56, 60, 66, 69, 70, 70, 70, 73, 77, 81, 81, 83, 86, 88, 95, 96, 102, 105, 107, 113, 114, 121, 122, 124, 126, 127, 130, 131, 134], "highest_longitudinal_frequency_at_gamma_cm-1": 144, "frequencies_at_zone_boundary_cm-1": {"q = (0, 1/2, 0)": [26, 29, 32, 32, 48, 52, 59, 62, 63, 64, 67, 70, 70, 71, 72, 78, 80, 80, 82, 83, 91, 92, 97, 104, 106, 108, 109, 110, 121, 121, 125, 128, 129, 131, 136, 144], "q = (0, 0, 1/2)": [30, 30, 40, 40, 44, 44, 54, 54, 60, 60, 66, 66, 67, 67, 71, 71, 80, 80, 81, 81, 95, 95, 103, 103, 111, 111, 121, 121, 122, 122, 127, 127, 128, 128, 133, 133], "q = (0, 1/2, 1/2)": [35, 35, 43, 43, 48, 48, 49, 49, 63, 63, 67, 67, 69, 69, 78, 78, 80, 80, 82, 82, 87, 87, 94, 94, 110, 110, 114, 114, 122, 122, 127, 127, 132, 132, 138, 138], "q = (1/2, 0, 1/2)": [36, 36, 38, 38, 57, 57, 58, 58, 61, 61, 65, 65, 73, 73, 76, 76, 83, 83, 84, 84, 96, 96, 97, 97, 106, 106, 107, 107, 120, 120, 128, 128, 132, 132, 135, 135], "q = (1/2, 1/2, 1/2)": [39, 39, 41, 41, 56, 56, 56, 56, 61, 61, 62, 62, 70, 70, 73, 73, 84, 84, 85, 85, 100, 100, 101, 101, 104, 104, 105, 105, 119, 119, 126, 126, 133, 133, 137, 137], "q = (1/2, 1/2, 0)": [39, 46, 47, 48, 54, 54, 55, 57, 60, 60, 68, 69, 73, 74, 75, 78, 82, 84, 84, 85, 91, 93, 96, 100, 105, 106, 108, 111, 118, 123, 123, 123, 129, 131, 137, 137], "q = (1/2, 0, 0)": [40, 45, 49, 51, 53, 53, 54, 58, 60, 62, 65, 66, 71, 75, 75, 76, 82, 85, 88, 89, 93, 93, 99, 101, 104, 104, 105, 110, 120, 124, 125, 127, 131, 131, 131, 134]}, "dispersion_cm-1": {"(ζ, 0, 0)": {"ζ = 0": [0, 0, 0, 47, 51, 51, 55, 56, 60, 66, 69, 70, 70, 73, 75, 77, 81, 83, 86, 88, 94, 95, 96, 102, 105, 107, 113, 114, 121, 124, 126, 127, 130, 131, 134, 136], "ζ = 1/4*": [29, 33, 44, 45, 48, 51, 55, 56, 61, 65, 68, 70, 72, 73, 78, 80, 81, 81, 82, 88, 90, 96, 99, 102, 104, 107, 108, 110, 120, 123, 125, 129, 131, 131, 133, 135], "ζ = 1/2": [40, 45, 49, 51, 53, 53, 54, 58, 60, 62, 65, 66, 71, 75, 75, 76, 82, 85, 88, 89, 93, 93, 99, 101, 104, 104, 105, 110, 120, 124, 125, 127, 131, 131, 131, 134]}, "(0, ζ, 0)": {"ζ = 0": [0, 0, 0, 47, 51, 53, 55, 56, 60, 66, 69, 70, 70, 70, 73, 79, 81, 81, 83, 87, 88, 96, 100, 103, 107, 108, 113, 114, 121, 122, 124, 126, 130, 130, 131, 144], "ζ = 1/4*": [15, 15, 27, 41, 44, 53, 59, 60, 61, 65, 69, 70, 71, 72, 73, 76, 81, 82, 82, 83, 89, 95, 97, 103, 107, 109, 111, 113, 121, 121, 123, 127, 130, 131, 134, 144], "ζ = 1/2": [26, 29, 32, 32, 48, 52, 59, 62, 63, 64, 67, 70, 70, 71, 72, 78, 80, 80, 82, 83, 91, 92, 97, 104, 106, 108, 109, 110, 121, 121, 125, 128, 129, 131, 136, 144]}, "(0, 0, ζ)": {"ζ = 0": [0, 0, 0, 47, 51, 52, 55, 56, 60, 66, 69, 70, 70, 70, 73, 77, 81, 82, 86, 87, 88, 95, 102, 103, 105, 113, 114, 119, 121, 122, 126, 127, 127, 131, 131, 134], "ζ = 1/4*": [17, 21, 26, 44, 47, 49, 55, 56, 56, 66, 66, 69, 69, 71, 73, 75, 78, 80, 81, 88, 92, 94, 100, 104, 107, 113, 119, 119, 122, 122, 126, 127, 127, 130, 132, 133], "ζ = 1/2": [30, 30, 40, 40, 44, 44, 54, 54, 60, 60, 66, 66, 67, 67, 71, 71, 80, 80, 81, 81, 95, 95, 103, 103, 111, 111, 121, 121, 122, 122, 127, 127, 128, 128, 133, 133]}}, "density_of_states": {"bin_width_cm-1": 10, "percent_of_modes": [0, 0, 2, 4, 7, 10, 12, 11, 11, 9, 9, 4, 12, 10, 0]}, "mean_frequency_cm-1": 86, "mean_frequency_by_element_cm-1": {"Ba": 67, "Sr": 93, "Sn": 85}, "debye_temperature_of_the_mean_frequency_K": 165, "widest_gap_cm-1": 0, "zero_point_energy_meV_per_atom": 16.0, "vibrational_free_energy_meV_per_atom": {"50 K": 14, "100 K": 5, "200 K": -28, "298 K": -73, "600 K": -256, "1000 K": -560}, "vibrational_entropy_J_per_K_mol_atoms": {"50 K": 10.1, "100 K": 23.2, "200 K": 39.3, "298 K": 49.0, "600 K": 66.3, "1000 K": 79.0}, "isochoric_heat_capacity_J_per_K_mol_atoms": {"50 K": 15.4, "100 K": 21.8, "200 K": 24.1, "298 K": 24.5, "600 K": 24.8, "1000 K": 24.9}, "isochoric_specific_heat_at_298_K_J_per_g_K": 0.231, "mean_on_site_force_constant_N_per_m": {"Ba": 41, "Sr": 50, "Sn": 56}, "rms_displacement_along_one_axis_at_298_K_Å": {"Ba": 0.132, "Sr": 0.133, "Sn": 0.121}, "rms_displacement_along_one_axis_at_0_K_Å": {"Ba": 0.045, "Sr": 0.05, "Sn": 0.044}, "rms_displacement_by_axis_at_298_K_Å": {"Ba": {"a": 0.139, "b": 0.134, "c": 0.125}, "Sr": {"a": 0.133, "b": 0.126, "c": 0.14}, "Sn": {"a": 0.118, "b": 0.118, "c": 0.128}}}, "structure": {"cell": {"a": 5.43, "b": 10.134, "c": 8.721}, "sites": [["Ba", "2a", 0, 0.07, 0], ["Sr", "2a", 0, 0.3279, 0.3704], ["Sr", "2b", 0.5, 0.178, 0.6709], ["Sr", "2b", 0.5, 0.4281, 0.0436], ["Sn", "2a", 0, 0.358, 0.7614], ["Sn", "2b", 0.5, 0.147, 0.2781]], "relaxed_in": "r²SCAN", "starting_structure": "a calculated one from the Alexandria database"}, "ground_state": {"method": "r²SCAN", "program": "dft", "energy_above_hull_meV_per_atom": 4, "magnetic_order": "none"}, "notes_on_the_results": {"notes": ["The zone's boundary is listed only where a wave doubles the cell. The softest mode there has 38% of its kinetic energy on Sn, 35% on Ba and 27% on Sr, and moves the atoms mostly along a.", "The spectrum has no gap wider than 6 cm⁻¹.", "The remaining notes are on the crystal's structure and ground state.", "In r²SCAN, a gap as narrow as this crystal's is often half the real one, or less."]}, "run_times": {"this_property": ["r²SCAN single point (12 atoms, 128 k-points): 64 s on 4 vCPUs (AMD EPYC).", "r²SCAN single point, 98 runs: from 20 s (12 atoms, 128 k-points) to 70 s (24 atoms, 64 k-points) on 16 vCPUs (AMD EPYC), summing to 77 min.", "r²SCAN DFPT permittivity and Born charges with their ground state (12 atoms, 90 k-points, further k-points of its own for the field's response): 96 s on 16 vCPUs (AMD EPYC).", "phonopy, phonon spectrum and thermal properties from given force constants (12 atoms): 2 s on 4 vCPUs (AMD EPYC).", "phonopy, phonon density of states from given force constants (12 atoms): 2 s on 4 vCPUs (AMD EPYC).", "phonopy, phonon dispersion from given force constants (12 atoms): 1 s on 4 vCPUs (AMD EPYC).", "Together these used 21 vCPU-hours."]}}